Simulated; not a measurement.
{"formula": "NiIrF6", "space_group": "P-31c", "property": "refractive index and optical absorption", "method": {"name": "r²SCAN+U by independent particles, moved to HSE06's gap, without excitons, local fields, phonons or spin–orbit coupling", "program": "dft", "known_error": "In our test on PbTe, whose gap spin–orbit coupling nearly closes, this method falsely made it a solar cell of 28% efficiency."}, "notes": ["Spin–orbit coupling, which is left out, may change the gap and this spectrum.", "HSE06 can hold up moments and open a false gap in a compound that is really a metal, as many with one d electron or a mixed valence are.", "The onsets share the error of HSE06's gap. In our tests on 44 magnetic insulators of 3d metals, HSE06 missed the measured gap, mostly an edge of absorption, by 0.7 eV on average, and was usually too wide.", "The remaining notes are on the crystal's structure and ground state.", "The ground state's two gaps alone don't show whether spin–orbit coupling has inverted the bands.", "With spin–orbit coupling a gap in r²SCAN+U is usually too narrow, unless the bands are inverted, so it needn't be nearer the real one than the gap without.", "The magnetic orders were compared without spin–orbit coupling, which is strong on Ir, and can change which is lowest.", "r²SCAN+U can choose the wrong magnetic order, or give one to a crystal that really has none."], "caution": "Some of these results are doubtful; see the notes after them.", "structure": {"cell": {"a": 4.877, "c": 9.209}, "sites": [["Ni", "2c", "1/3", "2/3", 0.25], ["Ir", "2b", 0, 0, 0], ["F", "12i", 0.0053, 0.3258, 0.124]], "relaxed_in": "r²SCAN+U (U = 2.4 eV on Ni)", "starting_structure": "a calculated one from the Alexandria database"}, "values": {"refractive_index_at_long_wavelengths": 1.76, "electronic_permittivity": 3.08, "refractive_index_at_589_nm": 1.91, "refractive_index_at_589_nm_by_polarisation": {"across c": 1.89, "along c": 1.94}, "birefringence_at_long_wavelengths": 0.028, "birefringence_at_589_nm": 0.051, "abbe_number": null, "onset_of_direct_absorption_at_1_per_μm_eV": 2.09, "onset_above_band_gap_eV": 0.06, "onset_of_direct_absorption_at_10_per_μm_eV": 3.94, "direct_absorption_at_589_nm_per_μm": 1.3, "efficiency_of_an_ideal_solar_cell_0.5_μm_thick_by_direct_absorption_percent": 9.6}, "ground_state": {"method": "r²SCAN+U", "program": "dft", "energy_above_hull_meV_per_atom": 9, "magnetic_order": "ferromagnetic"}, "notes_on_the_results": {"notes": ["Spin–orbit coupling takes much of r²SCAN+U's gap, so this spectrum, which lacks it, may be far from the real one.", "Every transition is moved up by 1.56 eV, which makes the least direct gap 2.04 eV, as in HSE06. That is also its band gap, to within 0.02 eV.", "The transition across r²SCAN+U's least direct gap, at M, is forbidden or nearly so: its Kane energy 2|p|²/m is under 0.01 eV. No transition at that point up to 3.0 eV higher has a mean Kane energy of 1 eV.", "The polarisations' onsets lie close together: their spread, from where one reaches 1 per μm to where all do, is 0.01 eV.", "Up to 9 eV, the mean ε₂, smoothed by 0.1 eV, has peaks of 0.59 at 2.3 eV, 1.5 at 4.1 eV, 2.8 at 5.6 eV and 1.8 at 7.2 eV.", "Light of 589 nm lies above the direct gap, so the index there is the real part of a complex one, which we haven't tested and which can change fast with the wavelength. The mean index doesn't rise from 656 nm to 486, where it is 1.82 and 1.73, so it has no Abbe number.", "Sunlight (AM1.5G) offers 13.9 mA/cm² above the band gap of 2.03 eV, of which a film 500 nm thick on a mirror, with no reflection at its front, absorbs 6.1. With only the radiative loss of a perfect absorber with that gap, a film's efficiency would be 9.6%. That is as uncertain as the absorption near the edge.", "The shift exceeds the gap that it corrects, so the strength of the absorption near the edge is uncertain. Where that absorption is strong, the index is uncertain too, even at long wavelengths. In a magnet one shift for all transitions is crude, and those within an ion's own shell, which colour many such crystals, are missing. If p, d or f levels of Ir form a band edge, spin–orbit coupling mixes them, which can brighten a weak or forbidden transition, though not one that parity forbids.", "The remaining notes are on the crystal's structure and ground state.", "The crystal lies 9 meV per atom above another structure of this formula, one built by analogy with a form of NiRhF₆, in space group R-3.", "The crystal has moments on Ir, which has no U, and in our tests on such compounds the gap in r²SCAN+U was typically a third of HSE06's."]}, "run_times": {"this_property": ["HSE06 single point with band energies (16 atoms, 48 k-points, bands at 3 k-points, spin-polarised): 46 s on 16 vCPUs (AMD EPYC).", "r²SCAN+U single point with independent-particle optics (16 atoms, 256 k-points, 144 bands, k·p interpolation between the k-points, spin-polarised): 35 s on 16 vCPUs (AMD EPYC).", "r²SCAN+U single point with independent-particle optics (16 atoms, 256 k-points, 1 k-point for the optics, 39 empty bands, spin-polarised): 24 s on 16 vCPUs (AMD EPYC).", "Together these used 28 vCPU-minutes."]}}